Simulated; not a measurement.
{"property": "adsorption energy", "adsorbate": "Ti(NMe2)4", "adsorbate_name": "tetrakis(dimethylamido)titanium", "adsorbate_formula": "C8H24N4Ti", "surface": "bare Mo(110)", "series": ["Adsorption of compounds of Ti on bare Mo(110), changing the ligands", "Adsorption of the compounds M(NMe2)4 on bare Mo(110), changing the central atom M", "Adsorption of Ti(NMe2)4 on the close-packed faces of bare metals, changing the metal", "Adsorption of Ti(NMe2)4 on the metals, nitrides and oxides that meet in selective deposition, changing the surface"], "definition": "The energy of the slab with one adsorbate, less those of the relaxed clean slab and the free adsorbate, so that a negative one means binding. It has no zero-point, thermal or spin–orbit term.", "method": "Plane-wave PAW DFT, with a dipole correction and Gaussian smearing of 0.2 eV, extrapolated to none. r²SCAN+rVV10 relaxed the slabs at a cutoff of 570 eV with a Γ-centred 3×3 mesh. rev-vdW-DF2 and vdW-DF2 each relaxed the lowest structure and its references again, with no search of its own (so a looser form may be lower in it) and with the slab scaled to its own lattice, at 510 eV (570 for vdW-DF2). The free adsorbate is in a box, at Γ with 0.01 eV of smearing, relaxed from a conformer that the learned potential OrbMol chose. The DFT code's cutoffs are the middle of a smooth edge, and its single points have its search for lower electronic states. The slab's runs have no spin, and that with the adsorbate was tested for a magnetic state.", "slab": "The slab was cut from the bulk crystal, with 4 atomic layers. The lowest 2 are held at the bulk's places. Its cell has 64 Mo, and one adsorbate on one side, which is 0.89 per nm².", "search": "The learned potential PET-MAD with D3 and another learned potential proposed poses from 240 starts and 48 further moves. DFT took a few steps in 7 trials, and went on to relax 2. The search was for the whole molecule, and didn't look for its reactions, whose products may lie much lower. Starts were put in contact, so a barrier may lie between the gas and a structure here.", "known_errors": "Against 16 measured energies of NH₃ and small organic molecules on Cu, Ag, Au and Pt, r²SCAN+rVV10 failed our check. It missed them by 0.22 eV on average (31% of their mean), always binding too strongly, and changes between like cases by 0.22 eV (42%). The other methods' errors in the energies were 11% in rev-vdW-DF2, 34% in vdW-DF2 and 55% in RPBE (4 cases). None of those adsorbates had Ti. Against the RPA on its own structures, on Cu, Ru, Mo and TiN, r²SCAN+rVV10 bound molecules more strongly by 0.42 eV on average (44%, in 38 cases), and atoms and radicals by 0.45 eV (12%, in 17). rev-vdW-DF2 did so by 21% and 13%. In 70 random cases, two searches that were at least as thorough as this one differed by over 0.05 eV in five (by up to 1.2 eV, or about 50%), and in a sixth only one of them found a minimum with the molecule whole. So a lower structure is missed in a few per cent or more. In 25 cases, 1.3 to 2 times the area moved the energy by 0.02 eV on average (1%), and 0.19 at most. On ten metallic faces two more held layers moved CO's and O's energies by 0.06 eV on average (2%), and by 0.13 at most.", "adsorption_energy_eV": {"r²SCAN+rVV10": -3.53, "rev-vdW-DF2": -3.11, "vdW-DF2": -1.64}, "agreement": "The 3 functionals agree on the sign. They span 1.89 eV, or 54% of r²SCAN+rVV10's value.", "log10_of_the_desorption_rate_per_s": {"about": "Only an estimate, which takes the binding energy for the barrier. Its prefactor of 1e16 per second is assumed, and could be off by two or three powers of ten. Each 0.1 eV of error in the energy is about another, and r²SCAN+rVV10 mostly binds too strongly, so the true rate is probably higher, and may lie outside the range. A reaction may come first.", "150 °C": {"r²SCAN+rVV10": -26, "range_over_the_functionals": [-26, -4]}, "300 °C": {"r²SCAN+rVV10": -15, "range_over_the_functionals": [-15, 2]}}, "in_r²SCAN+rVV10": {"geometry": {"about": "A bond here is a distance within 0.4 Å of the sum of two covalent radii, or 0.3 Å with H.", "binding": "Its Ti is bonded to 1 Mo of the surface; 3 of its N are each bonded to 1 Mo of the surface.", "bonds_to_the_surface": {"adsorbate Ti (which had bonds to 4 N) to surface Mo": {"ang": [2.85], "bond_index_ICOBI": [0.37]}, "adsorbate N (which had bonds to 2 C and 1 Ti) to surface Mo": {"ang": [2.23, 2.25, 2.25], "bond_index_ICOBI": [0.41, 0.41, 0.41]}}, "height_of_its_lowest_N_over_the_outermost_Mo_ang": 2.28, "its_most_changed_bonds_free_and_adsorbed_ang": {"Ti–N": [[1.913, 2.118], [1.913, 2.072], [1.913, 2.071], [1.913, 1.96]], "C–H": [[1.101, 1.127], [1.101, 1.127], [1.1, 1.112], [1.1, 1.112]], "C–N": [[1.447, 1.471], [1.447, 1.471], [1.442, 1.464], [1.442, 1.464]]}, "largest_move_in_the_slab_but_for_H_ang": {"Mo": 0.18}, "shortest_distance_to_its_periodic_images_ang": 3.17}, "parts_of_the_energy_eV": {"straining_the_slab": 0.44, "straining_the_adsorbate": 1.9, "between_its_periodic_images_without_the_slab": -0.03, "joining_the_two_in_those_shapes": -5.84}, "rVV10's_term_within_the_whole_eV": -1.32, "bader_charges_e": {"net_on_the_adsorbate's_atoms": -0.58, "at_its_closest_bonds_before_and_after": {"adsorbate Ti (which had bonds to 4 N)": [2.07, 1.85], "adsorbate N (which had bonds to 2 C and 1 Ti)": [-1.22, -1.2], "surface Mo": [-0.07, 0.11]}}, "dipole_of_the_free_adsorbate_debye": 0.01, "work_function_clean_and_covered_eV": [4.74, 3.09], "d_band_centre_of_the_clean_site_from_the_fermi_level_eV": {"Mo": -0.22}, "other_relaxed_structures": [{"binding": "It is split into C6H18N3Ti (bonded to the surface's Mo) and C2H6N (bonded to the surface's Mo). Within the adsorbate 1 Ti–N bond opened.", "energy_from_the_same_zero_eV": -2.65}], "structure": {"about": "In Å, from the slab's nearest atom, with z along the outward normal.", "cell_ang": [[10.891, 0.0, 0.0], [-3.63, 10.268, 0.0], [0.0, 0.0, 31.0]], "adsorbate": ["Ti -1.19 0.84 2.45", "C -3.09 -1.41 2.87", "N -3.04 -0.08 2.24", "C -4.23 0.62 2.72", "H -2.99 -1.33 3.96", "H -4.04 -1.91 2.63", "H -2.30 -2.06 2.50", "H -5.15 0.16 2.28", "H -4.23 1.67 2.44", "H -4.34 0.52 3.81", "C 1.83 0.13 2.53", "N 0.52 -0.36 2.14", "C 0.49 -1.77 2.53", "H 2.64 -0.46 2.02", "H 1.96 1.19 2.30", "H 2.04 -0.01 3.60", "H -0.46 -2.24 2.30", "H 0.70 -1.92 3.60", "H 1.31 -2.34 2.02", "C -2.00 3.78 2.72", "N -0.94 2.89 2.24", "C 0.30 3.38 2.87", "H -2.99 3.43 2.44", "H -1.88 4.80 2.28", "H -1.95 3.91 3.81", "H 1.18 2.86 2.50", "H 0.44 4.45 2.63", "H 0.25 3.27 3.96", "C -0.13 0.10 5.37", "N -1.00 0.70 4.39", "C -2.04 1.44 5.09", "H 0.67 -0.47 4.91", "H 0.33 0.86 6.03", "H -0.69 -0.59 6.03", "H -2.73 1.92 4.40", "H -2.64 0.78 5.73", "H -1.62 2.23 5.73"], "nearest_atoms_of_the_slab": ["Mo 0.00 0.00 0.00", "Mo 2.79 -0.03 -0.17", "Mo 0.96 -2.62 -0.17", "Mo -2.68 -0.06 0.02", "Mo -0.84 2.54 0.02", "Mo -5.42 -0.02 -0.17", "Mo -1.79 5.12 -0.17", "Mo -1.80 -2.63 -0.20", "Mo 1.88 2.57 -0.20", "Mo -3.58 2.53 -0.21", "Mo -4.52 -2.60 -0.18", "Mo 0.95 5.13 -0.18", "Mo 3.69 -2.61 -0.16", "Mo -6.31 2.56 -0.18", "Mo -4.52 5.09 -0.18"]}}, "as_the_other_functionals_relaxed_it": {"rev-vdW-DF2": {"lattice_longer_by_percent": 0.1, "bond_from_its_Ti_to_Mo_ang": 2.86}, "vdW-DF2": {"lattice_longer_by_percent": 2.7, "binding": "3 of its N are each bonded to 1 Mo of the surface.", "bond_from_its_N_to_Mo_ang": 2.33}}, "orbital_levels_from_the_vacuum_eV": {"about": "An empty level within 1.2 eV of the vacuum is left out.", "r²SCAN+rVV10": {"free_adsorbate": {"highest_filled": -4.76, "lowest_empty": -1.29}}}, "runs_below": "They are those on the slab with its adsorbate, and any that ran out of memory. The references' had like inputs, and are left out with their warnings. The first steps were stopped after six on purpose, which the DFT code can call a failure.", "run_times": ["run in the DFT code that needed more memory, 2 runs: 79 to 185 s each on 8 vCPUs (AMD EPYC).", "relaxations with a learned potential, and not DFT (101 atoms): 48 s on one shared H100.", "search for poses with the learned potential PET-MAD-S 1.6.0 and D3 (101 atoms): 1,705 s on 16 vCPUs (AMD EPYC).", "r²SCAN+rVV10 first steps from several poses in the DFT code, 2 runs (101 atoms): 2,473 to 3,194 s each on 8 vCPUs (AMD EPYC).", "r²SCAN+rVV10 relaxation, 2 runs (101 atoms): 1,324 to 1,984 s each on 8 vCPUs (AMD EPYC).", "r²SCAN+rVV10 single point (101 atoms): 806 s on 32 vCPUs (AMD EPYC).", "r²SCAN+rVV10 single point (101 atoms): 305 s on 16 vCPUs (AMD EPYC).", "rev-vdW-DF2 relaxation (101 atoms): 1,418 s on 8 vCPUs (AMD EPYC).", "rev-vdW-DF2 single point (101 atoms): 114 s on 16 vCPUs (AMD EPYC).", "vdW-DF2 relaxation (101 atoms): 824 s on 16 vCPUs (AMD EPYC).", "vdW-DF2 single point (101 atoms): 131 s on 16 vCPUs (AMD EPYC)."]}